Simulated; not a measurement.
{"material": "A free film of α (corundum, R-3c) Al2O3 with (0001) faces, 7 layers of cations thick, in a 2×2 cell, at its crystal's own lattice, bare", "series": [], "method": "Plane-wave PAW DFT in VASP 6.6.1, with static nuclei and a 600 eV cutoff, on a neutral periodic film of Al56O84 with 14 Å of vacuum and a dipole correction. It was cut from the crystal's r²SCAN+rVV10 structure (indexed on a cell of 4.750, 4.750 and 12.963 Å at 90.0°, 90.0° and 120.0°), with a face of 9.499 × 9.499 Å at 60.0°. Energies are on a 1×2 k-mesh that is shifted off Γ. Levels are on a 2×2 one with Γ, which can miss a band's edge, and so are HSE06's energies, as differences from r²SCAN+rVV10's. One-shot HSE06 is HSE06's energy and levels on r²SCAN+rVV10's orbitals, without self-consistency. There is no vibrational energy, substrate or electrode. The learned potential PET-MAD, with an electrostatic term of ours, relaxed 5215 arrangements of a face on 7 cuts of the crystal, with the inside held, and then 110 whole films. With its steps, r²SCAN+rVV10 relaxed 1 structure. No larger cell was searched, and no other phase unless the film fell into it. Every atom was free, with no symmetry. The other functionals' values are single points on that structure and on its crystal's. By our own marks, a film keeps its phase if at most a twentieth of its middle layers' bonds break, as few are new, and as vectors they lie within 0.35 Å of the crystal's on average. A bond that moves by over 1.2 Å counts as broken.", "known_errors": ["r²SCAN+rVV10's bare surface energies, as means over Wulff shapes, against 17 measured on oxides, nearly all by calorimetry on powders: 28% off on average (our mark is 25%), and 7 are too large in size; the changes between them are 79% off (mark 50%), and 37 of 49 go the right way. This missed our marks. The measurements disagree too: monoclinic ZrO2 has 3.45 J/m² by its heat of solution (Radha et al., 2009), and 1.93 by that of adsorbing water (Drazin and Castro, 2015).", "r²SCAN+rVV10's shifts of the outer atoms, against 18 from diffraction on TiO2, Al2O3, MgO and ZnO: 64% off on average (our mark is 40%), and 12 are too large in size; 16 of 18 have the right sign. This missed our marks.", "The crystals' ionisation energies in HSE06, one-shot or self-consistent, against 9 from photoemission on oxides and GaN: 7% off on average (our mark is 10%), and 3 are too large in size; the changes between them are 71% off (mark 50%), and 24 of 27 go the right way. This missed our marks.", "A search with twice the effort, from another seed, found a lower form, by over 0.02 J/m², in 0 of 40 bare films that keep their phase. The largest gain was 0.00 J/m², or 0% of their mean surface energy.", "The records give the forms so found, but a film with no such start may have missed as much.", "In PBEsol, Quantum ESPRESSO's energies for each area differ from VASP's by 1.1% on average, in 82 of our bare films.", "On average over the 27 of our bare Al2O3 films that had both, one-shot HSE06 differs from self-consistent HSE06 by 0.2% in the energy for each area, +0.06 eV (+0.8%) in the ionisation energy and -0.01 eV (-0.2%) in the gap."], "thickness_at_the_crystal's_density_nm": 1.51, "r²SCAN+rVV10_phase": "Of the 240 bonds that its middle has as cut, it has broken 0, and it has made 0 new. As vectors they lie 0.04 Å from the crystal's. The coordination there is 5.8. So it keeps its phase.", "energies": {"about": "The film's energy over that of its crystal, for the area of its two faces, so it's their mean.", "surface_energy_J_per_m2": {"r²SCAN+rVV10": 2.15, "r²SCAN": 1.918, "PBEsol": 1.853, "LDA": 2.026, "one-shot HSE06": 1.746, "spread_as_percent_of_the_main_value": 19}, "the_compound's_usual_phase": "α (corundum, R-3c)", "the_film's_energy_over_that_phase's_crystal_meV_per_cation": {"r²SCAN+rVV10": 374.5, "r²SCAN": 334.1, "PBEsol": 322.8, "LDA": 353.0, "one-shot HSE06": 304.1}}, "r²SCAN+rVV10_stress": {"about": "The film's stress beyond its crystal's, as the mean of its two faces. It's positive where a face would shrink, and x is along the cell's first axis.", "surface_stress_N_per_m": {"xx": -4.41, "yy": -4.42, "xy": 0.0}}, "levels_eV": {"the_top's_vacuum_over_the_bottom's": {"r²SCAN+rVV10": -0.01, "r²SCAN": -0.01, "PBEsol": -0.01, "LDA": -0.01}, "about_the_edges": "Against the vacuum beside each face. The film's own edges are its last filled and first empty levels, wherever in the film they lie. The crystal's edges are those of the bulk, placed by the mean potential at the middle layers' cations, so they leave out surface states and confinement.", "the_film's_own_edges": {"r²SCAN+rVV10": {"top": {"ionisation_energy": 6.64, "electron_affinity": 1.24}, "bottom": {"ionisation_energy": 6.65, "electron_affinity": 1.25}, "gap": 5.4}, "one-shot HSE06": {"top": {"ionisation_energy": 7.47, "electron_affinity": 1.19}, "bottom": {"ionisation_energy": 7.48, "electron_affinity": 1.2}, "gap": 6.28}}, "the_crystal's_edges": {"r²SCAN+rVV10": {"top": {"ionisation_energy": 6.76, "electron_affinity": -0.42}, "bottom": {"ionisation_energy": 6.77, "electron_affinity": -0.42}, "gap": 7.19}, "one-shot HSE06": {"top": {"ionisation_energy": 7.58, "electron_affinity": -0.56}, "bottom": {"ionisation_energy": 7.59, "electron_affinity": -0.55}, "gap": 8.14}}}, "r²SCAN+rVV10_structure": {"about": "Coordinations are Hoppe's effective ones, with their weighted bond lengths. An anion's charge is Bader's, with its hydrogens'. A face's anions are those down to 1.2 Å under its outer layer of cations. As cut, each layer has cations at more than one height, and the spacings are between the layers' mean heights, not between single planes.", "space_group_within_0.05_A": "P321", "its_cut_leaves_two_like_faces": true, "the_crystal": {"coordination": 5.8, "bond_A": 1.899, "bader_charge_e": 2.52, "anions": ["24 O on 4 cations at 1.91 Å, -1.68 e"]}, "layers_of_cations_from_the_top": {"coordination": [4.3, 5.9, 5.8, 5.8, 5.8, 5.9, 4.3], "bond_A": [1.798, 1.901, 1.902, 1.898, 1.902, 1.901, 1.798], "bader_charge_e": [2.48, 2.52, 2.52, 2.52, 2.52, 2.52, 2.48]}, "spacings_between_them_A": [2.231, 2.169, 2.17, 2.23], "their_changes_from_the_crystal's_percent": [-20.5, 3.2, 0.4, 0.4, 3.2, -20.5], "each_face's_anions_and_any_foreign_ones_inside": {"top": ["12 O on 3 cations at 1.79 Å, -1.65 e"], "bottom": ["12 O on 3 cations at 1.79 Å, -1.65 e"]}, "cell_A": [[9.499, 0.0, 0.0], [4.75, 8.227, 0.0], [0.0, 0.0, 27.3]], "fractional_positions": {"Al": "0.8334 0.8332 0.7428; 0.8334 0.3332 0.7428; 0.3334 0.8332 0.7428; 0.3334 0.3332 0.7428; 0.5001 0.9999 0.7054; 0.5001 0.4999 0.7054; 0.0001 0.9999 0.7054; 0.0001 0.4999 0.7054; 0.6667 0.1666 0.6957; 0.6667 0.6666 0.6957; 0.1667 0.1666 0.6957; 0.1667 0.6666 0.6957; 0.3334 0.3332 0.6266; 0.3334 0.8332 0.6266; 0.8334 0.3332 0.6266; 0.8334 0.8332 0.6266; 0.5001 0.9999 0.6103; 0.5001 0.4999 0.6103; 0.0001 0.9999 0.6103; 0.0001 0.4999 0.6103; 0.1668 0.1665 0.5486; 0.1668 0.6665 0.5486; 0.6668 0.1665 0.5486; 0.6668 0.6665 0.5486; 0.3334 0.8332 0.5305; 0.8334 0.3332 0.5305; 0.8334 0.8332 0.5305; 0.3334 0.3332 0.5305; 0.5001 0.9999 0.4695; 0.0001 0.4999 0.4695; 0.0001 0.9999 0.4695; 0.5001 0.4999 0.4695; 0.1667 0.1665 0.4514; 0.1667 0.6665 0.4514; 0.6667 0.6665 0.4514; 0.6667 0.1665 0.4514; 0.8334 0.3332 0.3896; 0.8334 0.8332 0.3896; 0.3334 0.8332 0.3896; 0.3334 0.3333 0.3896; 0.0000 0.4999 0.3734; 0.0000 0.9999 0.3734; 0.5000 0.9999 0.3734; 0.5000 0.4999 0.3734; 0.6667 0.6667 0.3043; 0.6667 0.1667 0.3043; 0.1667 0.1667 0.3043; 0.1667 0.6667 0.3043; 0.8333 0.3334 0.2946; 0.8333 0.8334 0.2946; 0.3333 0.3334 0.2946; 0.3333 0.8334 0.2946; 0.0000 0.0000 0.2572; 0.5000 0.5000 0.2572; 0.5000 0.0000 0.2572; 0.0000 0.5000 0.2572", "O": "0.6589 0.0126 0.7375; 0.6589 0.5126 0.7375; 0.1589 0.0126 0.7375; 0.1589 0.5126 0.7375; 0.8285 0.6587 0.7375; 0.0127 0.8284 0.7375; 0.8285 0.1587 0.7375; 0.0127 0.3284 0.7375; 0.3285 0.6587 0.7375; 0.5127 0.8284 0.7375; 0.3285 0.1587 0.7375; 0.5127 0.3284 0.7375; 0.6557 0.8445 0.6589; 0.4998 0.6555 0.6589; 0.1557 0.3445 0.6589; 0.9998 0.1555 0.6589; 0.1557 0.8445 0.6589; 0.6557 0.3445 0.6589; 0.4998 0.1555 0.6589; 0.9998 0.6556 0.6589; 0.3447 0.9996 0.6589; 0.3447 0.4996 0.6589; 0.8447 0.9996 0.6589; 0.8447 0.4996 0.6589; 0.1798 0.9862 0.5791; 0.3341 0.1796 0.5791; 0.1798 0.4861 0.5791; 0.3341 0.6796 0.5791; 0.4864 0.8339 0.5791; 0.6798 0.9862 0.5791; 0.8341 0.1796 0.5791; 0.9864 0.3339 0.5791; 0.6798 0.4861 0.5791; 0.8341 0.6796 0.5791; 0.9864 0.8339 0.5791; 0.4864 0.3339 0.5791; 0.0138 0.6665 0.5000; 0.3197 0.5136 0.5000; 0.1667 0.3195 0.5000; 0.0138 0.1665 0.5000; 0.3197 0.0136 0.5000; 0.1667 0.8195 0.5000; 0.8197 0.5136 0.5000; 0.6667 0.3195 0.5000; 0.5138 0.1665 0.5000; 0.8197 0.0136 0.5000; 0.6667 0.8195 0.5000; 0.5138 0.6665 0.5000; 0.8471 0.1535 0.4209; 0.9994 0.3470 0.4209; 0.8471 0.6535 0.4209; 0.9994 0.8470 0.4209; 0.4994 0.3470 0.4209; 0.4994 0.8470 0.4209; 0.1537 0.4992 0.4209; 0.1537 0.9992 0.4209; 0.3471 0.1535 0.4209; 0.3471 0.6535 0.4209; 0.6537 0.9992 0.4209; 0.6537 0.4992 0.4209; 0.3336 0.9887 0.3411; 0.9888 0.1776 0.3411; 0.3336 0.4887 0.3411; 0.9888 0.6776 0.3411; 0.8336 0.9887 0.3411; 0.4888 0.1776 0.3411; 0.8336 0.4887 0.3411; 0.4888 0.6776 0.3411; 0.6777 0.3336 0.3411; 0.6777 0.8336 0.3411; 0.1777 0.3336 0.3411; 0.1777 0.8336 0.3411; 0.0048 0.3207 0.2625; 0.0048 0.8207 0.2625; 0.5048 0.3207 0.2625; 0.5048 0.8207 0.2625; 0.1745 0.5049 0.2625; 0.8206 0.1745 0.2625; 0.1745 0.0049 0.2625; 0.6745 0.5049 0.2625; 0.6745 0.0049 0.2625; 0.8206 0.6745 0.2625; 0.3206 0.6745 0.2625; 0.3206 0.1745 0.2625"}}, "run_times": ["a crystal's r²SCAN+rVV10 relaxation in VASP, with steps from PET-MAD (10 atoms): 409 s on 8 vCPUs (AMD EPYC).", "a search of the faces with the learned potential PET-MAD, 10 runs (35 to 140 atoms): 100 to 1,895 s each on 16 vCPUs (AMD EPYC, Intel Xeon).", "a film's r²SCAN+rVV10 relaxation in VASP, with steps from PET-MAD (35 atoms): 553 s on 16 vCPUs (Intel Xeon).", "a film's r²SCAN+rVV10 relaxation in VASP, with steps from PET-MAD (140 atoms): 1,817 s on 32 vCPUs (Intel Xeon).", "relaxations with the learned potential PET-MAD, 2 runs (140 atoms): 56 to 97 s each on 8 vCPUs (AMD EPYC, Intel Xeon).", "a film's single points in VASP, in r²SCAN+rVV10, r²SCAN, PBEsol and the LDA, with Bader's charges by critic2 (140 atoms): 1,859 s on 32 vCPUs (AMD EPYC).", "a film's one-shot HSE06 single point in VASP, after one in r²SCAN+rVV10 (140 atoms): 2,840 s on 32 vCPUs (AMD EPYC).", "a crystal's single points in VASP, in r²SCAN+rVV10, r²SCAN, PBEsol and the LDA, with Bader's charges by critic2 (40 atoms): 531 s on 16 vCPUs (AMD EPYC).", "a crystal's one-shot HSE06 single point in VASP, after one in r²SCAN+rVV10 (40 atoms): 470 s on 32 vCPUs (AMD EPYC).", "a crystal's single points in VASP, in r²SCAN+rVV10, r²SCAN, PBEsol and the LDA, with Bader's charges by critic2 (10 atoms): 185 s on 8 vCPUs (AMD EPYC).", "a crystal's one-shot HSE06 single point in VASP, after one in r²SCAN+rVV10 (10 atoms): 212 s on 8 vCPUs (AMD EPYC)."]}